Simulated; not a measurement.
{"formula": "Y5Cr2C7", "space_group": "Cmmm", "property": "magnetic ground state among collinear orders", "method": {"name": "r²SCAN", "program": "dft", "known_error": "On metals of V to Ni other than oxides and halides in our tests, it told rightly whether a magnet has a net moment or is an antiferromagnet in 82 of 96, made strong magnets' net moments 14% too large on average, and gave moments to 13 of 22 that have no magnetic order. Its competing phases and elements may have used any of our builds. Put on one zero, their energies agreed within 0.13 meV per atom in nine of ten, but about one magnetic run in fifty ended in another state."}, "notes": ["The moments are spins alone, and a site's is that within a sphere whose radius is about 0.4 of its atom's shortest bond.", "A label such as C2 counts that element's sites, in the structure's order.", "r²SCAN puts the magnetic metals Cr, Fe and Co too low in energy beside many of their compounds, so one that has been made can seem unstable, most of all where that element is among its competing phases.", "Plain r²SCAN's moments in the antiferromagnetic metals that we tested were about right where the measured ones are large, but 1 to 2 μB too high where those are about 2 μB or less. Plain r²SCAN also gives moments, small or large, to many metals that have no magnetic order."], "caution": "Some of these results are doubtful; see the notes after them.", "values": {"magnetic_order": "antiferromagnetic", "kind_of_order_is_decided_in_this_method": true, "net_moment_μB_per_formula_unit": 0.0, "site_moments_μB": {"Cr": [1.79, -1.79], "C2": [0.19, -0.19], "C4": [0.13, -0.13]}, "list_of_orders": [{"order": "the ground state's order (spins opposed in none of the Cr–Cr pairs at 3.49 Å, none at 4.08 Å and all at 6.06 Å)", "energy_meV_per_magnetic_atom": -22}, {"order": "parallel spins", "energy_meV_per_magnetic_atom": 0}, {"order": "spins opposed in none of the Cr–Cr pairs at 3.49 Å, half at 4.08 Å and all at 6.06 Å", "energy_meV_per_magnetic_atom": 5.2}, {"order": "spins opposed in none of the Cr–Cr pairs at 3.49 Å, half at 4.08 Å and none at 6.06 Å", "energy_meV_per_magnetic_atom": 16.5}, {"order": "spins opposed in all of the Cr–Cr pairs at 3.49 Å, none at 4.08 Å and all at 6.06 Å", "energy_meV_per_magnetic_atom": 34}]}, "structure": {"cell": {"a": 7.823, "b": 14.47, "c": 3.492}, "sites": [["Y", "2a", 0, 0, 0], ["Y", "8q", 0.2047, 0.3685, 0.5], ["Cr", "4i", 0, 0.2094, 0], ["C", "2b", 0.5, 0, 0], ["C", "4e", 0.25, 0.25, 0], ["C", "4g", 0.3278, 0, 0], ["C", "4j", 0, 0.1298, 0.5]], "relaxed_in": "r²SCAN", "starting_structure": "a guess, made by putting other elements into a structure that a learned potential had relaxed, and scaling its cell"}, "ground_state": {"method": "r²SCAN", "program": "dft", "energy_above_hull_meV_per_atom": 50}, "notes_on_the_results": {"notes": ["By their coarse meshes of k-points, the list's energies can be several meV off.", "Spins are parallel out to 5.37 Å, and opposed in all of the Cr–Cr pairs at 6.06 Å and in half at 6.99 Å. The spins form (010) layers 1.2 to 6.1 Å apart, two up and two down.", "This is the lowest state found from 19 collinear starts. The list's distances and energies, per Cr, are from rougher runs with fewer k-points, on the structure relaxed from parallel spins. With the two compared states relaxed and with the full k-points, this state lies 22 meV per Cr below parallel spins. The list leaves out further states, from +36 up."]}}